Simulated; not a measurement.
{"film": "amorphous In–Ga–Zn oxide (In:Ga:Zn = 1:3:2)", "defect": "an oxygen vacancy", "method": "Plane-wave PAW DFT in VASP 6.6.1, with the potentials In_d, Ga_d_GW, Zn, O and H, at 450 eV, in a periodic amorphous cell of about 72 metal atoms, made self-consistent at the one k-point (¼, ¼, ¼). Each run begins with a rough one in PBEsol, which in a charged cell gives a BRMIX warning, as it starts from neutral atoms. Every run is a single point at a structure that r²SCAN relaxed in our DFT code, in a cell that a learned potential had quenched. A defect's structure is a minimum from a search about one site. It needn't be the lowest there, nor its charge the stable one. The cell has one defect for about 100 O, and a uniform background cancels any charge. Its O are matched to the perfect film's by the least movement, which also names any vacant site, and a distance from the defect is from the nearest of that site and its H. r²SCAN and LAK are meta-GGAs, and HSE06 is a screened hybrid. A quadrupole coupling, as NMR sees it, is C_Q = eQV_zz/h, where V_zz is the largest principal value in size of the electric field gradient at the nucleus, with the atoms at rest and no spin. η is that tensor's asymmetry, from 0 to 1, and near 1 the sign of C_Q means little. Q is 2.85783 for ²H, −25.58 for ¹⁷O, 772 for ¹¹⁵In, 107 for ⁷¹Ga and 122 for ⁶⁷Zn, in mb (Pyykkö, Mol. Phys. 116, 1328, 2018), the last good to 8%. The cores are frozen, so their polarisation is left out. The atoms described are any H, any hydroxyl's O, the nearest metal to any H on metal and, where electrons are trapped, the nearby metal or pair of metals whose spheres gain most s electrons in r²SCAN. Beside an H, those must also match the metals that hold the electrons in our DFT code. If that leaves no O or no metal, the most changed one is added, which is that within 4 Å whose 1s level the defect moves most, up or down. In, Ga and Zn count as bonded to O within 2.65, 2.35 and 2.5 Å, and to H within 2.45, 2.2 and 2.25, and H to O within 1.3.", "film's_making": "The film is modelled by 8 cubic, periodic and stoichiometric cells of 168 atoms, with no surface and no hydrogen of their own. A learned potential cooled each from a melt, at 10 K/ps from 1,900 to 700 K, at no pressure. r²SCAN relaxed the cells to zero pressure, though a cube keeps a shear stress of about 1 GPa, and aged them: it put a vacancy (neutral, and +2) or a proton at each O, or a hydride beside each metal atom, relaxed, undid that and relaxed again, and kept any form that was over 0.04 eV lower with no O–O or metal–metal bond. A wider search can still find lower ones. A sputtered or ALD film isn't made so, and its structure may differ.", "known_errors": "Against PySCF's r²SCAN with all electrons in 11 small molecules, the gradients at In, Ga and Zn were on average 10 to 12% too small with the usual potentials, and 2 to 4% with semicore ones, which free the next s and p shells. With either they were about 4% too small at O, and 3% too large at H. In four cells of amorphous InGaZnO₄, semicore potentials raised In's by 10%, Ga's by 9% and Zn's by 4%. No value here is corrected for that. In five defects' cells with the usual potentials, a cutoff of 600 eV or four k-points moved an element's in r²SCAN by under 1% on average. No larger cell was tried, and no second code has repeated a film.", "lab_check": "Against seven measured couplings of Zn, Ga and O in crystalline oxides and hydroxides, r²SCAN's median miss was 20%, which misses our bar of 15%, LAK's 20% and HSE06's 18%. r²SCAN's were 20 to 26% too small at three Ga, 43% at the one Zn, and up to 17% too large at three O. With semicore potentials, which we tried afterwards, its median miss was 18%. We found none at In or H, or in a film.", "series": "Quadrupole couplings: oxygen vacancies in amorphous In–Ga–Zn oxide (In:Ga:Zn = 1:3:2)", "cell": {"name": "cell 6, site 122", "atoms_with_no_defect": "In12 Ga36 Zn24 O96", "side_Å": 12.77, "film's_density_g/cm³": 5.48}, "charge": "0", "metals_about_the_vacant_site_in_the_perfect_film": "Ga2Zn2", "atoms_within_4_Å_of_the_defect_or_described_below,_by_their_numbers_in_this_cell,_xyz_in_Å": "the vacant site: 0.00 0.00 0.00; Zn 50: -1.14 0.15 1.03; Ga 34: 1.25 0.81 0.41; O 84: -0.32 -1.09 -1.77; Zn 60: -1.08 0.79 -1.83; Ga 21: 0.01 -2.27 -0.36; O 135: 0.36 -2.05 1.50; O 115: 2.66 -0.52 0.51; O 160: -2.82 -0.32 0.07; O 108: 1.69 2.13 -0.93; O 81: -1.42 1.73 2.30; O 94: -2.00 2.38 -0.99; O 112: 1.76 2.16 1.70; O 83: -1.92 -1.06 2.50; Ga 13: -1.78 2.87 0.87; O 142: 0.18 1.24 -3.28; O 120: -1.50 -3.25 -0.08; Zn 54: 0.32 1.70 3.16; O 137: 1.60 -3.22 -0.59; Ga 24: 0.60 -1.30 -3.36; Ga 44: -0.33 -1.71 3.28; Zn 69: -2.80 -2.22 1.10; Zn 66: -3.29 -0.85 -1.74; In 5: 2.41 -2.65 1.42; O 88: 0.56 -0.16 3.83; Ga 42: 1.30 2.56 -2.66", "nuclei": [{"nucleus": "¹⁷O of atom 112", "is": "the most changed O within 4 Å", "neighbours_(and_how_many_O_each_metal_has)": "Zn at 1.93 Å (5 O), Ga at 1.94 Å (3 O), Zn at 2.10 Å (4 O), Zn at 2.10 Å (4 O)", "from_the_defect_Å": 3.27, "in_the_perfect_film": "Ga at 1.87 Å (4 O), Zn at 1.95 Å (5 O), Zn at 2.12 Å (4 O), Zn at 2.15 Å (4 O)", "moved_from_there_Å": 0.06, "in_the_perfect_film_in_r²SCAN": {"C_Q_MHz": 2.61, "η": 0.84}, "C_Q_MHz": {"r²SCAN": 2.88, "LAK": 2.73, "HSE06": 2.95}, "η": {"r²SCAN": 0.6, "LAK": 0.65, "HSE06": 0.55}}, {"nucleus": "⁷¹Ga of atom 34", "is": "a metal with a share of the trapped electrons", "neighbours": "O at 1.92, 1.93 and 1.94 Å; nearest metal Zn at 2.56 Å", "from_the_defect_Å": 1.55, "in_the_perfect_film": "O at 1.84, 1.85, 1.87 and 1.87 Å; nearest metal Zn at 2.91 Å", "moved_from_there_Å": 0.36, "s_electrons_gained_in_r²SCAN": 0.1, "in_the_perfect_film_in_r²SCAN": {"C_Q_MHz": 19.0, "η": 0.29}, "C_Q_MHz": {"r²SCAN": -16.9, "LAK": -18.5, "HSE06": -17.9}, "η": {"r²SCAN": 0.79, "LAK": 0.72, "HSE06": 0.77}}], "other_atoms_within_4_Å": {"columns": "the atom (and its neighbours), its distance from the defect in Å, C_Q in MHz in the perfect film in r²SCAN, the same here in r²SCAN, LAK and HSE06, and η here in r²SCAN", "rows": ["Zn 50 (3 O, was 4 O) 1.55 22.0 19.1 19.9 19.9 0.91", "O 84 (Ga2Zn, was Ga2Zn2) 2.10 4.08 5.57 5.19 5.80 0.41", "Zn 60 (4 O, was 5 O) 2.27 15.6 -16.8 -17.2 -17.4 0.95", "Ga 21 (4 O, was 5 O) 2.30 9.2 21.3 21.4 21.9 0.27", "O 135 (InGa2, was InGa2Zn) 2.57 -2.49 4.40 -4.20 4.58 0.96", "O 115 (InGa2) 2.75 5.14 4.88 4.50 5.14 0.57", "O 160 (GaZn3) 2.84 3.46 2.66 2.57 2.73 0.78", "O 108 (Ga2Zn) 2.87 4.54 4.59 4.30 4.76 0.73", "O 81 (Ga2Zn2, was GaZn2) 3.21 -3.47 -3.18 -3.10 -3.28 0.67", "O 94 (InGaZn2) 3.26 -2.82 -2.59 -2.55 -2.68 0.76", "O 83 (Ga2Zn2) 3.33 1.88 2.29 2.19 2.39 0.84", "Ga 13 (4 O) 3.49 -20.2 -20.2 -20.1 -21.0 0.35", "O 142 (Ga2Zn) 3.52 4.68 4.38 4.07 4.56 0.35", "O 120 (InGaZn2) 3.59 4.30 3.98 3.76 4.12 0.42", "Zn 54 (4 O) 3.60 22.6 18.3 18.7 -18.7 0.99", "O 137 (InGa2Zn, was InGaZn) 3.64 -3.63 3.14 3.04 -3.21 0.99", "Ga 24 (4 O) 3.65 -17.6 -15.3 -15.4 -15.9 0.86", "Ga 44 (5 O) 3.72 -16.4 -16.5 -16.7 -17.3 0.18", "Zn 69 (5 O) 3.74 -9.0 7.0 7.1 7.1 0.72", "Zn 66 (4 O) 3.82 -22.1 38.3 39.1 39.2 0.57", "In 5 (6 O) 3.85 177 176 175 185 0.52", "O 88 (InGaZn) 3.87 6.60 6.69 6.27 6.93 0.25", "Ga 42 (4 O) 3.91 6.9 -3.0 -3.0 -3.1 0.68"]}, "run_times": ["r²SCAN ground state, with core levels and field gradients, in VASP, 2 runs (167 to 168 atoms): 831 to 1,169 s each on 16 vCPUs (AMD EPYC).", "LAK ground state, with core levels and field gradients, in VASP (167 atoms): 1,135 s on 16 vCPUs (AMD EPYC).", "HSE06 ground state, with core levels and field gradients, in VASP (167 atoms): 3,377 s on 16 vCPUs (AMD EPYC)."]}